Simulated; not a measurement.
{"formula": "C4H6Cl4N2Te", "space_group": "P-1", "property": "orbital make-up of the electronic states", "method": {"name": "r²SCAN+rVV10, with Löwdin's projections of the states", "program": "our DFT code", "known_error": "In our tests on 61 crystals, our DFT code and VASP agreed within 0.05 eV on a centre and 1 point on a share nine times in ten, but another choice of orbitals often changes a share by 10 to 60% of itself, and typically moves a centre by 0.1 eV, or by 0.3 for an early metal's d and 0.7 for a metal's p."}, "notes": ["Our DFT code projects the states on free atoms' orbitals, made orthogonal by Löwdin's method, and our own script averages over energy, so counts and shares are approximate.", "A shell's centre is the mean energy of the middle 80% of its filled states, over all its element's atoms, and its marks are the means around their 10% and 90% points. Its count includes its share of the bonds, so a formally empty shell has one too.", "What a shell has below the lowest energy that is counted, as in the 2s bands of N, O and F, is left out, so its count can be short.", "Energies are from the valence-band top, and states are counted down to −12 eV, or −17 for Te 5s. A shell may have gaps between its marks, so its centre is a mean and needn't be a level. Weight in a distant band can pull a mark far out, and the centre too.", "The shares of the highest filled and the lowest empty state are means over any states that are degenerate with them. Those within 0.3 eV can differ, since a flatter band nearby can outweigh that state.", "The rest of the states lies in shells that aren't named, such as most elements' outer s, or in no orbital, as between the atoms.", "These states are calculated without spin–orbit coupling, which would split Te 5p.", "The remaining notes are on the crystal's structure and ground state.", "In a crystal of molecules, the gap in r²SCAN+rVV10 was typically 35 to 45% narrower than by G₀W₀ in our tests.", "With spin–orbit coupling a gap in r²SCAN+rVV10 is usually too narrow, so it needn't be nearer the real one than the gap without."], "values": {"filled_shells": {"C 2p": {"electrons_per_atom": 2.7, "centre_eV": -4.38, "lower_mark_eV": -6.4, "upper_mark_eV": -2.0}, "H 1s": {"electrons_per_atom": 0.6, "centre_eV": -4.57, "lower_mark_eV": -6.4, "upper_mark_eV": -2.0}, "N 2p": {"electrons_per_atom": 3.6, "centre_eV": -2.83, "lower_mark_eV": -5.2, "upper_mark_eV": -1.7}, "Te 5s": {"electrons_per_atom": 1.9, "centre_eV": -10.21, "lower_mark_eV": -15.7, "upper_mark_eV": -0.7}, "Te 5p": {"electrons_per_atom": 2.1, "centre_eV": -4.45, "lower_mark_eV": -5.4, "upper_mark_eV": -2.4}, "Cl 3p": {"electrons_per_atom": 5.4, "centre_eV": -1.51, "lower_mark_eV": -4.0, "upper_mark_eV": -0.4}}, "shares_within_0.3_eV_of_the_valence_band_top_percent": {"Cl 3p": 74, "Te 5s": 12, "Te 5p": 4, "N 2p": 4, "C 2p": 2, "the rest": 3}, "shares_within_0.3_eV_of_the_conduction_band_bottom_percent": {"Te 5p": 47, "Cl 3p": 33, "C 2p": 4, "Te 5s": 3, "N 2p": 2, "H 1s": 1, "the rest": 9}, "shares_of_the_highest_filled_state_percent": {"Cl 3p": 73, "Te 5s": 12, "N 2p": 5, "Te 5p": 4, "C 2p": 3, "the rest": 3}, "shares_of_the_lowest_empty_state_percent": {"Te 5p": 47, "Cl 3p": 31, "C 2p": 4, "Te 5s": 3, "N 2p": 3, "H 1s": 1, "the rest": 10}}, "structure": {"cell": {"a": 5.844, "b": 7.284, "c": 12.419, "alpha": 89.24, "beta": 89.24, "gamma": 84.47}, "sites": [["C", "2i", 0.0086, 0.1043, 0.1174], ["C", "2i", 0.0358, 0.7612, 0.4944], ["C", "2i", 0.148, 0.2366, 0.4273], ["C", "2i", 0.1915, 0.7716, 0.9061], ["H", "2i", 0.098, 0.1702, 0.3541], ["H", "2i", 0.1586, 0.6873, 0.977], ["H", "2i", 0.185, 0.3772, 0.4075], ["H", "2i", 0.2335, 0.6822, 0.8375], ["H", "2i", 0.3019, 0.1602, 0.4599], ["H", "2i", 0.3364, 0.851, 0.9216], ["N", "2i", 0.171, 0.0056, 0.1343], ["N", "2i", 0.1851, 0.7589, 0.4326], ["Te", "2i", 0.4246, 0.7546, 0.2488], ["Cl", "2i", 0.2191, 0.5006, 0.1745], ["Cl", "2i", 0.3372, 0.2612, 0.9053], ["Cl", "2i", 0.3415, 0.4703, 0.654], ["Cl", "2i", 0.3499, -0.0008, 0.6774]], "relaxed_in": "r²SCAN+rVV10", "starting_structure": "a measured one from the Crystallography Open Database"}, "ground_state": {"method": "r²SCAN+rVV10", "program": "our DFT code", "energy_above_hull_meV_per_atom": 273, "magnetic_order": "none"}, "notes_on_the_results": {"notes": ["The remaining notes are on the crystal's structure and ground state.", "Its volume ends 5% smaller than in the measured structure from which it began. The calculation leaves out thermal and zero-point expansion."]}, "run_times": {"this_property": ["Our DFT code, r²SCAN+rVV10 single point with density of states (34 atoms, 60 k-points, 400-point k-mesh for the density of states): 74 s on 16 vCPUs (AMD EPYC)."]}}